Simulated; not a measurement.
{"formula": "C9H11N3O2", "space_group": "P-1", "property": "relaxed structure and formation energy", "method": {"name": "r²SCAN+rVV10", "program": "dft", "known_error": "On molecular and organic crystals with hydrogen in our tests, none with a Hubbard U, it put 14 formation energies 0.1 eV per atom below their measured enthalpies, and made volumes 5% too small, on average. Its competing phases and elements may have used any of our builds. Put on one zero, their energies agreed within 0.13 meV per atom in nine of ten, but about one magnetic run in fifty ended in another state."}, "notes": ["The hull is built from a list of measured and predicted phases of these elements, in the same method. Most of those were relaxed by a learned potential and then loosely by DFT, which in a few left the potential's cell as it was.", "The formation energy leaves out zero-point energy, which matters with so much hydrogen, and in our tests those of compounds rich in N–H bonds lay 0.06 to 0.19 eV per atom below their measured enthalpies.", "The cohesive energy is relative to free atoms, and not to free molecules.", "An organic compound can lie far above the hull and still keep, since its bonds change only over high barriers.", "The groups are judged by their atoms' distances, and leave out bonds to metals.", "A label such as C1 counts that element's sites, in the structure's order.", "The formation energy is relative to graphite, H₂ molecules, O₂ molecules and N₂ molecules.", "Our list of phases has no other structure of this formula, so none was compared.", "In a crystal of molecules, the gap in r²SCAN+rVV10 was typically 35 to 45% narrower than by G₀W₀ in our tests."], "values": {"formation_energy_eV_per_atom": -0.243, "energy_above_hull_meV_per_atom": 165, "cohesive_energy_eV_per_atom": 4.85, "band_gap_eV": 3.62, "gap_is_direct": false, "least_direct_gap_eV": 3.64, "density_g_per_cm3": 1.47, "volume_Å3_per_atom": 8.74, "magnetic_order": "none", "covalent_groups_of_non_metals_per_formula_unit": {"C9H11N3O2": 1}, "dimensions_of_bonding": 0, "is_polar": false, "nearest_neighbours_Å": {"H–N": 1.04, "C–H": 1.08, "C–N": 1.16, "C–O": 1.22, "C–C": 1.36}, "neighbours": {"C1 and C5": "2 H at 1.09 Å (107 to 108° apart) and 2 C at 1.45 to 1.53 Å (C–C–C 112°)", "C2": "3 C (1 at 1.36, 1 at 1.43 and 1 at 1.49 Å)", "C3": "2 H at 1.09 Å (108° apart), 1 N at 1.47 Å and 1 C at 1.52 Å (N–C–C 111°)", "C4": "1 H at 1.08 Å, 1 C at 1.36 Å and 1 N at 1.37 Å (C–C–N 123°)", "C6": "1 O at 1.24 Å, 1 N at 1.38 Å and 1 C at 1.43 Å", "C7": "1 N at 1.16 Å and 1 C at 1.45 Å (N–C–C 179°)", "C8": "1 O at 1.22 Å and 2 N at 1.37 and 1.38 Å", "C9": "3 H at 1.09 Å and 1 C at 1.49 Å", "H1, H2, H3, H4, H5, H6, H7, H8, H9 and H10": "1 C at 1.08 to 1.09 Å", "H11": "1 N at 1.04 Å, facing 1 O at 1.72 Å (N–H···O 177°)", "O1 and O2": "1 C at 1.22 to 1.24 Å", "N1": "3 C (1 at 1.37, 1 at 1.38 and 1 at 1.47 Å)", "N2": "1 H at 1.04 Å and 2 C at 1.37 and 1.38 Å (C–N–C 127°)", "N3": "1 C at 1.16 Å"}, "lowest_mixture_of_other_formulas": [{"formula": "C", "share_of_atoms": 0.34}, {"formula": "NH3·H2O", "space_group": "Pbca", "share_of_atoms": 0.28, "formation_energy_eV_per_atom": -0.675}, {"formula": "NH4CH2O2N", "space_group": "Ibam", "share_of_atoms": 0.22, "formation_energy_eV_per_atom": -0.731, "structure_is_from": "the Materials Project"}, {"formula": "NH3", "space_group": "P2_13", "share_of_atoms": 0.16, "formation_energy_eV_per_atom": -0.365, "structure_is_from": "the Materials Project"}], "energy_above_that_mixture_meV_per_atom": 165}, "structure": {"cell": {"a": 4.781, "b": 9.27, "c": 10.331, "alpha": 77.85, "beta": 78.32, "gamma": 83.48}, "sites": [["C", "2i", 0.0626, 0.2966, 0.3322], ["C", "2i", 0.08, 0.7586, 0.0726], ["C", "2i", 0.0857, 0.812, 0.4196], ["C", "2i", 0.1485, 0.7494, 0.1953], ["C", "2i", 0.15, 0.2589, 0.4709], ["C", "2i", 0.1608, 0.1433, 0.9601], ["C", "2i", 0.1703, 0.5888, 0.6748], ["C", "2i", 0.2143, 0.0639, 0.7431], ["C", "2i", 0.2425, 0.6729, -0.029], ["H", "2i", -0.0034, 0.1992, 0.3053], ["H", "2i", 0.1106, 0.594, 0.9511], ["H", "2i", 0.13, 0.9187, 0.4369], ["H", "2i", 0.2059, 0.3588, 0.4971], ["H", "2i", 0.2449, 0.3354, 0.2549], ["H", "2i", 0.2846, 0.741, 0.4158], ["H", "2i", 0.323, 0.6747, 0.2282], ["H", "2i", 0.3117, 0.7468, 0.875], ["H", "2i", 0.3406, 0.1822, 0.4632], ["H", "2i", 0.4322, 0.6133, 0.0052], ["H", "2i", 0.4663, 0.9894, 0.8868], ["O", "2i", 0.2467, 0.1268, 0.0683], ["O", "2i", 0.3309, 0.9802, 0.6677], ["N", "2i", 0.0076, 0.8327, 0.2863], ["N", "2i", 0.2959, 0.0636, 0.8632], ["N", "2i", 0.3543, 0.4966, 0.6787]], "relaxed_in": "r²SCAN+rVV10", "before_relaxation": {"source": "a measured one from the Crystallography Open Database", "space_group": "P-1", "cell": {"a": 4.859, "b": 9.82, "c": 10.598, "alpha": 75.81, "beta": 78.36, "gamma": 80.78}, "sites": [["C", "2i", 0.06, 0.2859, 0.3322], ["C", "2i", 0.0724, 0.7558, 0.0908], ["C", "2i", 0.0778, 0.818, 0.4234], ["C", "2i", 0.1387, 0.7503, 0.2091], ["C", "2i", 0.1486, 0.2482, 0.4681], ["C", "2i", 0.1616, 0.1436, 0.9497], ["C", "2i", 0.169, 0.5984, 0.6786], ["C", "2i", 0.2145, 0.0601, 0.7436], ["C", "2i", 0.2281, 0.6631, 0], ["H", "2i", 0.003, 0.204, 0.3094], ["H", "2i", 0.114, 0.6, 0.985], ["H", "2i", 0.12, 0.9062, 0.4349], ["H", "2i", 0.189, 0.3353, 0.4899], ["H", "2i", 0.226, 0.315, 0.263], ["H", "2i", 0.254, 0.7562, 0.421], ["H", "2i", 0.286, 0.6834, 0.2423], ["H", "2i", 0.309, 0.725, 0.912], ["H", "2i", 0.326, 0.1786, 0.4631], ["H", "2i", 0.376, 0.606, 0.036], ["H", "2i", 0.432, 0.9953, 0.8858], ["O", "2i", 0.2468, 0.1293, 0.055], ["O", "2i", 0.3332, 0.9771, 0.6755], ["N", "2i", 0.0021, 0.8371, 0.2919], ["N", "2i", 0.2903, 0.0597, 0.8622], ["N", "2i", 0.3451, 0.5083, 0.6847]]}}, "measured": ["Measured at an unlisted temperature: a = 4.859 Å, b = 9.820 Å, c = 10.598 Å, α = 75.81°, β = 78.36° and γ = 80.78° (Borowiak et al., Acta Crystallographica C, 2007; COD 2015857). The relaxed volume is 8.3% smaller. In the measured cell, the relaxed fractional coordinates put every atom but H within 0.30 Å of its measured place, and every H within 0.40 Å. A measured place of H is often rough, above all where it was found with X-rays, which hardly see H and put it too near the atom that it is bonded to. One C atom's nearest N in the measured crystal lies at 1.13 Å, and in the relaxed one those two lie 1.16 Å apart. Either the calculation or the measurement may be at fault, since published coordinates are often much less sure than the cell."], "notes_on_the_results": {"notes": ["DFT reaches this structure both by itself and after a learned potential has taken the relaxation's first steps. No distortion of lower symmetry was looked for, except any that an order of spins or orbitals brings, so the crystal may be unstable against one.", "Its volume ends 8% smaller than in the measured structure from which it began. The calculation leaves out thermal and zero-point expansion.", "The strongest bonds, judged by their lengths, form separate C₉H₁₁O₂N₃ groups, and the shortest contact between those is H–O at 1.72 Å. Between atoms other than H it is O–N at 2.76 Å.", "No moments survive from a start with parallel spins.", "The band gap is indirect, from the zone-boundary point k = (0, 0.5, 0.5) to a point near k = (0.13, 0.21, 0.58). At their nearest, the two edges' k-points lie 0.28 Å⁻¹ apart. The least direct gap lies at a point near k = (0.13, 0.34, −0.35). Here k is in the reciprocal axes of the conventional cell."]}, "run_times": {"relaxation_and_ground_state": ["The learned potential PET-MAD, first guess at the structure, which DFT may not use (50 atoms): 41 s on 4 vCPUs (AMD EPYC).", "r²SCAN+rVV10 single point, 2 runs (50 atoms, 20 k-points, spin-polarised): 19 to 24 s each on 16 vCPUs (Intel Xeon).", "r²SCAN+rVV10 relaxation, 5 runs (50 atoms): from 11 s (24 k-points, 2 steps) to 46 s (20 k-points, 16 steps) on 16 vCPUs (Intel Xeon), summing to 2.0 min.", "r²SCAN+rVV10 single point with band energies, 3 runs (50 atoms, 24 k-points): from 17 s (bands at 37 k-points) to 27 s (bands at 102 k-points) on 16 vCPUs (Intel Xeon), summing to 70 s.", "Together these used 66 vCPU-minutes."]}}